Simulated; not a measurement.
{"formula": "KThBr5", "space_group": "Cmcm", "property": "spin–orbit splittings at the band edges", "method": {"name": "r²SCAN with spin–orbit coupling", "program": "dft", "known_error": "In our tests on 11 semiconductors with no atom heavier than tellurium, r²SCAN's split-off energies were typically 5% under the measured ones (in Carrier and Wei, arXiv:cond-mat/0403409), while its gaps are usually too narrow, and its spin splittings have had only one test against measurement (Sakano et al., arXiv:1205.3005)."}, "notes": ["The bands, and so the gap, were made self-consistent with spin–orbit coupling, with no atom moved.", "The crystal has an inversion, which with time reversal keeps every level twofold, so no band's spins are split.", "The remaining notes are on the crystal's structure and ground state.", "The gap of a halide in r²SCAN+rVV10 is typically 25 to 35% too narrow, by our tests."], "caution": "The crystal's structure or ground state is in some doubt; see the notes after the results.", "values": {"r²SCAN_gap_without_the_coupling_eV": 3.6, "r²SCAN_gap_with_the_coupling_eV": 3.49, "valence_top_at": "Γ", "conduction_bottom_at": "Γ", "valence_spin_splitting_meV": 0, "valence_spin_splitting_coefficient_α_eV_Å": 0, "conduction_spin_splitting_meV": 0, "conduction_spin_splitting_coefficient_α_eV_Å": 0}, "structure": {"cell": {"a": 11.845, "b": 9.135, "c": 9.174}, "sites": [["K", "4a", 0, 0, 0], ["Th", "4c", 0, 0.4405, 0.25], ["Br", "4c", 0, 0.7567, 0.25], ["Br", "8e", 0.3478, 0, 0], ["Br", "8g", 0.15, 0.1976, 0.25]], "relaxed_in": "r²SCAN+rVV10", "starting_structure": "a calculated one from the Alexandria database"}, "ground_state": {"method": "r²SCAN+rVV10", "program": "dft", "energy_above_hull_meV_per_atom": 61, "magnetic_order": "none"}, "notes_on_the_results": {"notes": ["Without the coupling, neither edge is a threefold level that lies clear of the other bands, so no split-off energy is given.", "The remaining notes are on the crystal's structure and ground state.", "The crystal's strongest bonds, judged by their lengths, formed layers before its relaxation, and now form a three-dimensional network."]}, "run_times": {"this_property": ["r²SCAN single point, 2 runs (14 atoms): 12 s (3×3×3 k-mesh) and 20 s (72 k-points) on 4 vCPUs (Intel Xeon).", "r²SCAN single point with band energies (14 atoms, 3×3×3 k-mesh, bands at 33 k-points): 6 s on 16 vCPUs (Intel Xeon).", "r²SCAN single point with band energies (14 atoms, 3×3×3 k-mesh, bands at 22 k-points): 29 s on 4 vCPUs (Intel Xeon).", "r²SCAN+SOC single point with band energies (14 atoms, 3×3×3 k-mesh, with a search for the band edges over many further k-points): 18 s on 16 vCPUs (Intel Xeon).", "Together these used 10 vCPU-minutes."]}}